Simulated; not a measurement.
{"formula": "Ru4Al13", "space_group": "C2/m", "property": "orbital make-up of the electronic states", "method": {"name": "r²SCAN, with Löwdin's projections of the states", "program": "our DFT code", "known_error": "In our tests on 61 crystals, our DFT code and VASP agreed within 0.05 eV on a centre and 1 point on a share nine times in ten, but another choice of orbitals often changes a share by 10 to 60% of itself, and typically moves a centre by 0.1 eV, or by 0.3 for an early metal's d and 0.7 for a metal's p."}, "notes": ["Our DFT code projects the states on free atoms' orbitals, made orthogonal by Löwdin's method, and our own script averages over energy, so counts and shares are approximate.", "A shell's centre is the mean energy of the middle 80% of its filled states, over all its element's atoms, and its marks are the means around their 10% and 90% points. Its count includes its share of the bonds, so a formally empty shell has one too.", "Energies are from the Fermi level, and states are counted down to −12 eV, or −17 for Al 3p. A shell may have gaps between its marks, so its centre is a mean and needn't be a level. Weight in a distant band can pull a mark far out, and the centre too.", "Densities of states are of both spins, and are converged to about 5%, except beside narrow peaks and in dips. Those at the Fermi level are averaged over about 0.1 eV, so beside a steep edge they take in its tail.", "The rest of the states lies in shells that aren't named, such as most elements' outer s, or in no orbital, as between the atoms. Most metals' empty p shells aren't projected on, so their neighbours' counts and shares take in part of that weight."], "structure": {"cell": {"a": 15.862, "b": 8.163, "c": 12.695, "beta": 107.77}, "sites": [["Ru", "4i", 0.0982, 0, 0.875], ["Ru", "4i", 0.0991, 0, 0.5154], ["Ru", "4i", 0.4085, 0, 0.5126], ["Ru", "4i", 0.4148, 0, 0.1174], ["Ru", "8j", 0.1813, 0.2973, 0.2221], ["Al", "2a", 0, 0, 0], ["Al", "4h", 0, 0.2495, 0.5], ["Al", "4i", 0.0178, 0, 0.6702], ["Al", "4i", 0.1757, 0, 0.2157], ["Al", "4i", 0.1886, 0, 0.7259], ["Al", "4i", 0.2619, 0, 0.5495], ["Al", "4i", 0.2649, 0, 0.9561], ["Al", "4i", 0.4192, 0, 0.7152], ["Al", "4i", 0.428, 0, 0.9198], ["Al", "4i", 0.4319, 0, 0.3257], ["Al", "8j", 0.0091, 0.2332, 0.1696], ["Al", "8j", 0.1331, 0.2167, 0.3917], ["Al", "8j", 0.1362, 0.2227, 0.0192], ["Al", "8j", 0.179, 0.278, 0.836], ["Al", "8j", 0.1858, 0.28, 0.6092]], "relaxed_in": "r²SCAN", "starting_structure": "a calculated one from the Materials Project"}, "values": {"filled_shells": {"Ru 4d": {"electrons_per_atom": 7.7, "centre_eV": -2.91, "lower_mark_eV": -5.2, "upper_mark_eV": -1.1}, "Al 3p": {"electrons_per_atom": 2.0, "centre_eV": -4.15, "lower_mark_eV": -8.2, "upper_mark_eV": -1.0}}, "states_at_the_fermi_level_per_eV_per_atom": 0.21, "mean_states_per_eV_per_atom_in_ranges_from_the_fermi_level": {"−1.5 to 0 eV": 0.39, "−0.3 to 0 eV": 0.25, "0 to 0.3 eV": 0.2, "0 to 1.5 eV": 0.26}, "shares_at_the_fermi_level_percent": {"Al 3p": 48, "Ru 4d": 41, "the rest": 11}, "states_at_the_fermi_level_per_eV_per_atom_of_its_element": {"Ru 4d": 0.36, "Al 3p": 0.13}}, "ground_state": {"method": "r²SCAN", "program": "our DFT code", "energy_above_hull_meV_per_atom": 0, "magnetic_order": "none"}, "notes_on_the_results": {"notes": ["Within 1.5 eV of the Fermi level the density of states, per eV and atom and averaged over about 0.1 eV, is highest (0.54) at −1.40 eV. Within 1.5 eV of the Fermi level it is lowest (0.18) at +0.30 eV."]}, "run_times": {"this_property": ["Our DFT code, r²SCAN single point with density of states (51 atoms, 75 k-points, 486-point k-mesh for the density of states): 2.9 min on 16 vCPUs (AMD EPYC)."]}}